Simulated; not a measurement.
{"formula": "SrAl2Cm2O7", "space_group": "I4/mmm", "property": "relaxed structure and formation energy", "method": {"name": "r²SCAN", "program": "dft", "known_error": "On compounds of Pa to Cm in our tests, with or without rVV10, it missed over 50 measured formation enthalpies by 0.07 to 0.08 eV per atom and 147 volumes by 2.2% on average."}, "notes": ["DFT took every step of the relaxation. No distortion of lower symmetry was looked for, except any that an order of spins or orbitals brings, so the crystal may be unstable against one.", "The values with spin–orbit coupling rest on a further run, with no atom moved and the spins started along c. All the others leave it out. With Pa to Cm we haven't tested the coupling's effect on the formation energy against measurement, and it can differ much between functionals and between programs.", "The hull is built from a list of measured and predicted phases of these elements, in the same method. Most of those were relaxed by a learned potential and then loosely by DFT, which in a few left the potential's cell as it was.", "In our tests the cohesive energies of Th to Cm missed by up to 1 eV per atom.", "The density takes Cm's mass number as 247.", "A label such as O1 counts that element's sites, in the structure's order.", "Our list of phases has no other structure of this formula, so none was compared.", "Nearly all the compounds of Cm from which the hull is built are copies of like elements' compounds, so a missing competing phase is likelier than usual.", "Curium has no stable isotope, so this crystal is radioactive.", "Its gap is called direct or indirect in the zone of the magnetic cell, which is twice as large as the crystal's primitive cell and folds its bands.", "The gap in r²SCAN is typically 20 to 30% too narrow, by our tests.", "With spin–orbit coupling a gap in r²SCAN is usually too narrow, so it needn't be nearer the real one than the gap without.", "r²SCAN can choose the wrong magnetic order, or give one to a crystal that really has none."], "values": {"formation_energy_eV_per_atom": -3.428, "energy_above_hull_meV_per_atom": 0, "cohesive_energy_eV_per_atom": 6.46, "band_gap_eV": 3.31, "gap_is_direct": false, "least_direct_gap_eV": 3.33, "density_g_per_cm3": 8.94, "volume_Å3_per_atom": 11.57, "magnetic_order": "antiferromagnetic", "kind_of_order_is_decided_in_this_method": true, "net_moment_μB_per_formula_unit": 0.0, "formation_energy_with_spin_orbit_eV_per_atom": -3.416, "band_gap_with_spin_orbit_eV": 3.02, "dimensions_of_bonding": 3, "is_polar": false, "nearest_neighbours_Å": {"Al–O": 1.86, "Cm–O": 2.35, "Sr–O": 2.63}, "neighbours": {"Sr": "12 O (4 at 2.63 and 8 at 2.76 Å) [SrO₁₂ cuboctahedron]", "Al": "6 O (1 at 1.86, 4 at 1.87 and 1 at 2.17 Å) [AlO₆ octahedron, uneven bonds, angles 84 to 96°]", "Cm": "9 O (1 at 2.35, 4 at 2.44 and 4 at 2.67 Å)", "O1": "2 Al at 1.86 Å (180° apart) and 4 Sr at 2.63 Å", "O2": "1 Al at 2.17 Å and 5 Cm (1 at 2.35 and 4 at 2.67 Å)", "O3": "2 Al at 1.87 Å (169° apart), 2 Cm at 2.44 Å and 2 Sr at 2.76 Å"}, "shortest_distances_of_other_pairs_Å": {"Al–Cm": 3.17, "Sr–Al": 3.22, "Sr–Cm": 3.62, "Al–Al": 3.72, "Sr–Sr": 3.73, "Cm–Cm": 3.73}, "lowest_mixture_of_other_formulas": [{"formula": "SrAlCmO4", "space_group": "I4mm", "share_of_atoms": 0.583, "formation_energy_eV_per_atom": -3.36, "structure_is_by_analogy": true}, {"formula": "AlCmO3", "space_group": "R-3c", "share_of_atoms": 0.417, "formation_energy_eV_per_atom": -3.473, "structure_is_by_analogy": true}], "energy_above_that_mixture_meV_per_atom": -21}, "structure": {"cell": {"a": 3.726, "c": 20.005}, "sites": [["Sr", "2a", 0, 0, 0], ["Al", "4e", 0, 0, 0.4071], ["Cm", "4e", 0, 0, 0.1812], ["O", "2b", 0, 0, 0.5], ["O", "4e", 0, 0, 0.2985], ["O", "8g", 0, 0.5, 0.1021]], "relaxed_in": "r²SCAN", "before_relaxation": {"source": "a guess, made by putting other elements into another crystal's structure, with its cell estimated from like compounds, by learned potentials and a fit to DFT's volumes", "space_group": "I4/mmm", "cell": {"a": 3.735, "c": 19.814}, "sites": [["Sr", "2a", 0, 0, 0], ["Al", "4e", 0, 0, 0.4053], ["Cm", "4e", 0, 0, 0.1814], ["O", "2b", 0, 0, 0.5], ["O", "4e", 0, 0, 0.2965], ["O", "8g", 0, 0.5, 0.104]]}}, "notes_on_the_results": {"notes": ["Through its 12 O, Sr shares faces with 4 Sr, 8 Al and 2 Cm, and corners with 4 Sr and 8 Cm. Through its 6 O, Al shares faces with 4 Sr and 4 Cm, and corners with 5 Al (Al–O–Al 169 to 180°) and 1 Cm. Through its 9 O, Cm shares faces with 1 Sr, 4 Al and 4 Cm, edges with 4 Cm, and corners with 4 Sr, 1 Al and 4 Cm.", "The formation energy is relative to fcc Sr (ferromagnetic in r²SCAN, unlike the real metal; the moments lower that metal by about 8 meV per Sr atom), fcc Al, antiferromagnetic distorted double hcp Cm and O₂ molecules.", "The relaxed crystal is itself among the listed phases, one built by analogy with a form of SrGd₂Al₂O₇."]}, "run_times": {"relaxation_and_ground_state": ["r²SCAN single point, 10 runs (spin-polarised): from 9 s (12 atoms, 72 k-points, light settings) to 46 s (24 atoms, 36 k-points, light settings) on 4 vCPUs, summing to 3.5 min.", "r²SCAN single point (24 atoms, 144 k-points, spin-polarised): 24 s on 16 vCPUs (Intel Xeon).", "r²SCAN relaxation (12 atoms, 72 k-points, spin-polarised, 9 steps): 91 s on 4 vCPUs (Intel Xeon).", "r²SCAN single point with band energies, 3 runs (24 atoms, spin-polarised): from 12 s (24 k-points, bands at 12 k-points) to 33 s (144 k-points, bands at 23 k-points) on 16 vCPUs (Intel Xeon), summing to 78 s.", "r²SCAN+SOC single point with band energies, 2 runs (24 atoms, 24 k-points): 1.9 min (bands at 12 k-points) and 7.0 min (with a search for the band edges over many further k-points) on 16 vCPUs (Intel Xeon).", "Together these used 3.2 vCPU-hours."]}}